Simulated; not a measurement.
{"formula": "FeTaO4", "space_group": "C2/m", "property": "magnetic ground state among collinear orders", "method": {"name": "r²SCAN+U (U = 2.5 eV on Fe)", "program": "dft", "known_error": "On oxides and halides with a U in our tests, it told rightly whether a magnet has a net moment or is an antiferromagnet in 158 of 184, missed measured ordered moments by 0.3 μB on average, and gave an order to 10 of 11 that really have none. Its competing phases and elements may have used one too. Put on one zero, their energies agreed within 0.13 meV per atom in nine of ten, but about one magnetic run in fifty ended in another state."}, "notes": ["The moments are spins alone, and a site's is that within a sphere whose radius is about 0.4 of its atom's shortest bond.", "A label such as O1 counts that element's sites, in the structure's order.", "The values with spin–orbit coupling rest on a further run, with no atom moved and the spins started along c. All the others leave it out.", "In our tests on oxides, the gap in r²SCAN with a U missed measured ones by 0.5 eV on average, and was about as often too wide as too narrow."], "caution": "Some of these results are doubtful; see the notes after them.", "values": {"magnetic_order": "antiferromagnetic", "kind_of_order_is_decided_in_this_method": true, "net_moment_μB_per_formula_unit": 0.0, "site_moments_μB": {"Fe": [3.92, -3.92], "O1": [0.09, -0.09], "O2": [0.1, -0.1], "O3": [0.06, -0.06], "O4": [0.06, -0.06]}, "with_spin_orbit": {"sizes_of_spin_moments_μB": {"Fe": 3.91}}, "without_it_on_the_same_k_points": {"sizes_of_spin_moments_μB": {"Fe": 3.92}}, "list_of_orders": [{"order": "the ground state's order (spins opposed in half of the Fe–Fe pairs at 3.18 Å, all at 3.85 Å, half at 5.06 Å, all at 5.38 Å and all at 6.22 Å)", "energy_meV_per_magnetic_atom": -76}, {"order": "spins opposed in half of the Fe–Fe pairs at 3.18 Å, all at 3.85 Å, half at 5.06 Å, none at 5.38 Å and all at 6.22 Å", "energy_meV_per_magnetic_atom": -75}, {"order": "spins opposed in half of the Fe–Fe pairs at 3.18 Å, all at 3.85 Å, half at 5.06 Å, all at 5.38 Å and none at 6.22 Å", "energy_meV_per_magnetic_atom": -75}, {"order": "spins opposed in half of the Fe–Fe pairs at 3.18 Å, all at 3.85 Å, half at 5.06 Å, none at 5.38 Å and none at 6.22 Å", "energy_meV_per_magnetic_atom": -73}, {"order": "parallel spins", "energy_meV_per_magnetic_atom": 0}]}, "structure": {"cell": {"a": 12.554, "b": 3.843, "c": 6.672, "beta": 107.52}, "sites": [["Fe", "4i", 0.197, 0, 0.3061], ["Ta", "4i", 0.1042, 0, 0.7234], ["O", "4i", 0.0545, 0, 0.3687], ["O", "4i", 0.1372, 0, 0.008], ["O", "4i", 0.2563, 0, 0.6485], ["O", "4i", 0.3663, 0, 0.3]], "relaxed_in": "r²SCAN+U (U = 2.5 eV on Fe)", "starting_structure": "a calculated one from the Alexandria database"}, "ground_state": {"method": "r²SCAN+U", "program": "dft", "energy_above_hull_meV_per_atom": 9}, "notes_on_the_results": {"notes": ["By their coarse meshes of k-points, the list's energies can be several meV off.", "The crystal lies 9 meV per atom above another structure of this formula, one from the Materials Project in space group P2/c.", "Spins are opposed in half of the Fe–Fe pairs at 3.18 Å and in all at 3.84 Å. The spins form (110) layers 1.4 to 2.2 Å apart, two up and two down. The pairs that O bridges at over 140° are Fe–O–Fe at 3.84 Å (147°), all opposed.", "This is the lowest state found from 13 collinear starts. The list's distances and energies, per Fe, are from rougher runs with fewer k-points, on the structure relaxed from parallel spins. With the two compared states relaxed and with the full k-points, this state lies 79 meV per Fe below parallel spins. The list leaves out further states, from −4.8 up."]}}